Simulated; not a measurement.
{"formula": "CdZnS2", "space_group": "Pna2_1", "property": "point defect", "of": {"defect": "In on Cd's site"}, "method": {"name": "r²SCAN supercell at one k-point, searched from several starting structures in PBEsol, corrected for its size, and set against HSE06's band edges", "program": "VASP 6.6.1, with our DFT code for the band edges and the permittivity, and pydefect 0.10.1 for the correction"}, "notes": ["Charges from +1 to −1 were calculated, in a supercell of 48 atoms whose images lie 9.5 Å apart. There, at one mean-value k-point, away from Γ, VASP relaxed twelve defect structures with PBEsol, and then, with r²SCAN, the best at each charge that the defect held. A relaxation stops, often at its first step in the second functional, once it is predicted to gain under 4 meV more in the first or 8 meV in the second, and that gain is counted. One that runs out of steps may have up to 50 meV left. The size correction (after Kumagai and Oba) uses a static permittivity of 8.6 to 9.2 by axis.", "The remaining notes are on the crystal's structure and ground state.", "The gap in r²SCAN is typically 20 to 30% too narrow, by our tests."], "caution": "Some of these results are doubtful; see the notes after them.", "structure": {"cell": {"a": 6.866, "b": 7.988, "c": 6.5}, "sites": [["Cd", "4a", 0.0876, 0.1235, 0], ["Zn", "4a", 0.0781, 0.6261, -0.0003], ["S", "4a", 0.0678, 0.6115, 0.6402], ["S", "4a", 0.097, 0.1386, 0.6083]], "relaxed_in": "r²SCAN", "starting_structure": "a calculated one from the Alexandria database"}, "values": {"host_band_gap_eV": 2.69, "stable_charges": [1, 0], "further_charges_may_be_stable": true, "transition_levels": [{"charges": "+1/0", "above_valence_band_eV": null, "below_conduction_band_eV": null}], "formation_energy_with_fermi_level_at_valence_band_top_eV": {"+1": -1.64, "0": null, "-1": 3.79}, "formation_energy_with_fermi_level_in_mid_gap_eV": -0.29, "growth_for_these_energies": {"favours_the_defect": "most", "chemical_potentials_from_elements_at_0_K_eV": {"In": 0.0, "Cd": -0.21}, "in_equilibrium_with": ["the phases into which the crystal would decompose, in its place", "solid CdS from the Materials Project", "solid InS from the Materials Project"]}, "unpaired_electrons": {"+1": 0, "0": 1}}, "ground_state": {"method": "r²SCAN", "program": "our DFT code", "energy_above_hull_meV_per_atom": 6, "magnetic_order": "none"}, "notes_on_the_results": {"notes": ["Aligned by the mean electrostatic potential, HSE06's valence-band top lies 0.42 eV below r²SCAN's, and its conduction-band bottom 0.19 eV above r²SCAN's, whose gap is 2.07 eV with the supercell's settings. Unless it is said below, a deep level stays put while those edges move, so its depth changes by that edge's shift.", "It isn't known whether the defect can turn negative.", "At a charge of +1, it has 4 S at 2.49 Å, where Cd had 4 S at 2.54 Å. At a charge of 0 the defect has the localised electron. 40% of its orbital is on one In, with 48% in all on four S nearby. The In's 4 bonds to S, of 2.49 Å, lengthen by 0.17 Å.", "At a charge of −1 it or the atoms near it can rearrange, but the best such structure that was found misses being stable by 0.28 eV where it comes nearest: it has 4 S at 2.80 to 3.03 Å and 1 Zn at 3.40 Å, where Cd had 4 S at 2.54 Å, and lies 0.6 Å off the site, and one S atom has moved 0.9 Å away from the defect's site.", "These energies put the crystal 6 meV per atom above its competing phases of other formulas, which is within the functional's error, so it is taken as level with them, which narrows the chemical potentials' range or fixes them.", "The following capture's numbers are only for information, and aren't settled, since the energy of one of its two charges isn't. At a charge of 0 the defect can capture a hole from the valence-band top, which frees 2.45 eV. The atoms then move, by 2.5 amu^½ Å in mass-weighted distance, and give 0.71 eV to phonons, so the emission peaks at 1.75 eV. Of that relaxation, 0.14 eV is the correction for the cell's size, mostly for the ions' polarisation beyond it. The motion and its forces are only those within the cell. By the forces that set off that motion, the phonons' mean energy is 31 meV, and so the Huang–Rhys factor is 23. That makes the band 0.35 eV wide at half its height in the cold, and 0.48 eV at 300 K. The two states' parabolas cross 1.1 eV up, which is the classical barrier to capture without light. Any error in HSE06's gap passes into these energies.", "At a charge of 0 the electron is loosely trapped. In our tests such ones came out up to 1.1 eV deeper than in HSE06, so that charge's energy and levels aren't settled.", "These numbers aren't settled, and are only for information. With the Fermi level at the valence-band top, the formation energy came out at 0.82 eV at a charge of 0. A localised carrier's energy is from an orbital of the distorted cell without it, and moves with its band edge from r²SCAN to HSE06. Counted from the valence-band top, the runs put the level (+1/0) at 2.45 eV.", "With the Fermi level less than 1.64 eV above the valence-band top its energy is below zero, so it would form until it had pushed the Fermi level back.", "Only the nearest neighbours are listed, so longer bonds may be left out. HSE06 often makes so wide a gap too narrow, by a few tenths of an eV or, in the widest, by over 2 eV, so levels may lie further from one edge or both than is given, and one just inside the true gap may be missed. The edges' error also passes into the formation energies of charged states, and of those with a shallow or localised carrier."], "on_the_method": {"known_error": "Twenty donors' levels were 0.15 eV from measured ones on average, but the seven deeper than 0.1 eV were 0.4 off and the worst 1.4; formation energies were 0.5 eV off for Schottky and Frenkel pairs, nearly all in halides, and a like calculation of neutral oxygen vacancies was 0.8 eV off."}}, "run_times": {"this_property": ["Our DFT code, r²SCAN single point (16 atoms, 36 k-points): 22 s on 4 vCPUs (AMD EPYC).", "Our DFT code, HSE06 single point (16 atoms, 36 k-points): 91 s on 16 vCPUs (AMD EPYC).", "Our DFT code, r²SCAN single point with band energies (16 atoms, 54 k-points, bands at 4 k-points): 28 s on 4 vCPUs (AMD EPYC).", "Our DFT code, r²SCAN DFPT Γ-point phonons, permittivity and Born charges with their ground state (16 atoms, 48 k-points, 150-point k-mesh for the density and further k-points of its own for the field's response): 2.8 min on 16 vCPUs (AMD EPYC).", "pydefect, finite-size charge corrections, 17 runs: 2 s each on 4 vCPUs, summing to 34 s.", "Its runs, timed or not, include those on the perfect crystal, and any on an element, but not those behind its hull of competing phases."]}}